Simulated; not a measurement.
{"formula": "Ba2Ca(BO3)2", "space_group": "C2/m", "property": "doping limits", "method": {"name": "r²SCAN supercells of the charged native defects, at one k-point, corrected for their size, and set against HSE06's band edges", "program": "VASP 6.6.1, with our DFT code for the band edges and the permittivity, and pydefect 0.10.1 for the correction", "known_error": "Where two crystals' limits differed by 0.75 eV or more, the one with the lower value had reached the higher measured carrier density in 26 of 26 p-type pairs, mostly against three oxides, and 36 of 47 n-type ones, and in wide gaps the limits can be too hopeful by 0.7 eV or more."}, "notes": ["A limit is the Fermi level at which the first of these native defects costs nothing, and says nothing of whether a dopant dissolves or is shallow.", "The remaining notes are on the crystal's structure and ground state.", "The gap in r²SCAN is typically 20 to 30% too narrow, by our tests."], "caution": "Some of these results are doubtful; see the notes after them.", "structure": {"cell": {"a": 9.674, "b": 5.446, "c": 6.64, "beta": 119.52}, "sites": [["Ba", "4i", 0.2115, 0, 0.6843], ["Ca", "2a", 0, 0, 0], ["B", "4i", 0.4371, 0, 0.2449], ["O", "4i", 0.2771, 0, 0.1763], ["O", "8j", 0.0176, 0.2805, 0.2733]], "relaxed_in": "r²SCAN", "starting_structure": "a measured one from the Crystallography Open Database"}, "values": {"host_band_gap_eV": 5.9, "p_type_limit_above_valence_band_eV": 0.32, "n_type_limit_below_conduction_band_eV": 0.58, "growth_for_these_limits": "the best for each doping", "are_only_lower_bounds": true}, "ground_state": {"method": "r²SCAN", "program": "our DFT code", "energy_above_hull_meV_per_atom": 0, "magnetic_order": "none"}, "notes_on_the_results": {"notes": ["The limits are from vacancies of Ba, Ca, B and O; the vacancy of a whole BO₃ ion; interstitial Ba, Ca, B and O; the antisites O on Ba, O on Ca, O on B, Ba on O, Ca on O and B on O. Net charges are in brackets, with any spin. With its electrons paired, each is taken at its usual charges, or, if it has none, at growing charges of both signs, up to one that is too great for it, and beyond 4 only as far as its ions' full charges lead. Unpaired electrons are tried where one of those states has a level for them. A listed state needn't be the defect's stable one anywhere in the gap, and at a high charge may include carriers that the host traps beside it. No molecular ion was calculated as an interstitial. The supercell has 66 atoms, and its images lie 9.7 Å apart. There, at one mean-value k-point, away from Γ, VASP relaxed 104 defect structures with PBEsol, and then, with r²SCAN, each defect's best at each charge that it held. A relaxation stops, often at its first step in the second functional, once it is predicted to gain under 4 meV more in the first or 8 meV in the second, and that gain is counted. One that runs out of steps may have up to 50 meV left. The size correction (after Kumagai and Oba) uses a static permittivity of 10.9 to 13.0 by axis.", "Aligned by the mean electrostatic potential, HSE06's valence-band top lies 0.82 eV below r²SCAN's, and its conduction-band bottom 0.34 eV above r²SCAN's, whose gap is 4.73 eV with the supercell's settings. The chemical potentials are bounded by the crystal's competing phases, calculated in our DFT code with r²SCAN at 0 K, and by O₂ at 1000 K and 1 bar, with free energies from CODATA and the NIST-JANAF tables. Any lower form of its own formula is ignored.", "p-type limit: 0.32 eV, counted from the valence-band top into the gap. With the Fermi level there, the BO₃ vacancy (3+) costs nothing. This is in the growth that favours p-type doping most, with chemical potentials, counted from the elements at 0 K, of −5.58 eV for Ba, −6.06 eV for Ca, −5.14 eV for B and −1.10 eV for O, in equilibrium with O₂ gas at 1000 K and 1 bar, solid BaB₂O₄ from the Materials Project and solid Ba₂CaB₆O₁₂ from the Materials Project.", "In that growth, with the Fermi level at the valence-band top, the formation energies, in the order in which the donors would pin it, are −0.97 eV for the BO₃ vacancy (3+), −0.59 eV for the O vacancy (2+), −0.11 eV for interstitial B (3+), 1.12 eV for interstitial Ca (2+), 2.51 eV for Ca on O (4+), 1.72 eV for the BO₃ vacancy (2+, spin 1/2), 4.11 eV for Ca on O (3+, spin 1/2), 4.88 eV for B on O (3+), 5.06 eV for Ba on O (3+, spin 1/2), 3.47 eV for interstitial B (2+, spin 1/2), 2.18 eV for the O vacancy (+, spin 1/2), 6.53 eV for Ca on O (2+), 6.54 eV for B on O (2+, spin 1/2), 8.08 eV for Ba on O (2+), 4.04 eV for O on B (+), 6.05 eV for interstitial Ca (+, spin 1/2), 9.38 eV for B on O (+), 11.05 eV for Ca on O (+, spin 1/2) and 12.14 eV for Ba on O (+, spin 1/2). For interstitial Ba (2+), Ba on O (4+), a lower form of Ca on O (4+) and B on O (5+) there is only a rough estimate from PBEsol, by which each would pin the Fermi level later. Around the BO₃ vacancy (3+), its nearest B (at first 3.01 Å away) moves about 0.35 Å inwards, its 4 nearest Ba (at first 3.17 to 3.24 Å away) move about 0.2 Å outwards, and its 2 nearest Ca (at first 3.36 Å away) move about 0.1 Å outwards, counted from where the ion's middle was.", "n-type limit: 0.58 eV, counted from the conduction-band bottom into the gap. With the Fermi level there, the Ca vacancy (2−) costs nothing. This is in the growth that favours n-type doping most, with chemical potentials, counted from the elements at 0 K, of −0.47 eV for Ba, −1.30 eV for Ca, −0.51 eV for B and −5.14 eV for O, in equilibrium with solid Ba₃(BO₃)₂ from our own calculations, solid BaB₆ from the Materials Project and solid CaO from the Materials Project. The limit depends on how stable solid Ba₃(BO₃)₂ really is, for which only a predicted structure was used.", "In that growth, with the Fermi level at the conduction-band bottom, the formation energies, in the order in which the acceptors would pin it, are −1.17 eV for the Ca vacancy (2−), −1.11 eV for the Ba vacancy (2−), −0.73 eV for interstitial O (2−), −0.99 eV for O on Ca (4−), −0.73 eV for the B vacancy (3−), 2.17 eV for O on Ca (3−, spin 1/2), 2.18 eV for B on O (3−), 1.89 eV for B on O (2−, spin 1/2), 2.33 eV for the B vacancy (2−, spin 1/2), 6.17 eV for Ca on O (4−), 5.77 eV for Ca on O (3−, spin 1/2), 8.96 eV for Ba on O (4−, spin 1), 5.09 eV for O on Ba (2−), 5.12 eV for O on Ca (2−), 8.08 eV for Ba on O (3−, spin 1/2), 2.71 eV for interstitial O (−, spin 1/2), 2.81 eV for B on O (−, spin 1), 6.13 eV for Ca on O (2−), 7.70 eV for Ba on O (2−), 4.20 eV for the Ba vacancy (−, spin 1/2), 6.81 eV for Ca on O (−, spin 1/2), 7.68 eV for Ba on O (−, spin 1/2), 9.35 eV for O on Ba (−, spin 1/2), 10.54 eV for O on Ca (−, spin 1/2) and 10.57 eV for O on B (−). Where a defect costs more at a greater charge, by these energies it never takes that charge with the Fermi level in the gap. For O on Ba (4−), a lower form of O on B (−), O on B (3−) and O on B (5−) there is only a rough estimate from PBEsol, by which each would pin the Fermi level later. Around the Ca vacancy (2−), its 6 nearest O (at first 2.32 Å away) move about 0.25 Å outwards.", "HSE06 often falls short in a gap this wide. DD-RSH-CAM, a hybrid whose exact exchange follows the crystal's screening in r²SCAN, puts the band edges 7.8 eV apart, by our DFT code and without spin–orbit coupling. In oxides that is often 0.5 eV or more too wide. With its edges in place of HSE06's, the same defects would give a p-type limit of 1.67 eV and an n-type limit of 1.16 eV. In our tests on four oxides and nitrides, published n-type limits lay within about 0.2 eV of DD-RSH-CAM's, and three p-type ones between the two hybrids'.", "O on Ba (2+), O on Ba (+), O on Ca (2+), O on Ca (+), O on B (3+), O on B (2+) and the Ca vacancy (−) are left out, since each doesn't hold that charge here, and takes electrons from the valence band or from distant atoms. O on B (2−) is left out, since it gave no energy, so a limit may in truth lie deeper in the gap. Whether a defect holds a charge was tested only in PBEsol or r²SCAN, so a state that is left out might be held with the Fermi level between r²SCAN's band edge and HSE06's. The p-type limit lies beyond r²SCAN's own band edge, so such a state could pin the Fermi level sooner. A hole or an electron in a wide orbital that is made of a band's own states is taken to move with that band's edge from r²SCAN to HSE06. The formation energies above include that change, which is 0.82 eV for the Ba vacancy (−, spin 1/2) and 0.82 eV for O on Ca (−, spin 1/2).", "A self-trapped hole in the perfect crystal, which isn't counted here, costs nothing with the Fermi level 0.69 eV above the valence-band top, so by this method it pins the Fermi level there first."]}, "run_times": {"this_property": ["Our DFT code, r²SCAN single point (11 atoms, 60 k-points): 13 s on 4 vCPUs (AMD EPYC).", "Our DFT code, HSE06 single point (11 atoms, 36 k-points): 19 s on 16 vCPUs (AMD EPYC).", "Our DFT code, r²SCAN single point with band energies (11 atoms, 135 k-points, bands at 4 k-points): 17 s on 4 vCPUs (AMD EPYC).", "Our DFT code, r²SCAN DFPT Γ-point phonons, permittivity and Born charges with their ground state (11 atoms, 60 k-points, further k-points of its own for the field's response): 18 s on 16 vCPUs (AMD EPYC).", "pydefect, finite-size charge corrections, 151 runs: 2 to 4 s each on 4 vCPUs, summing to 6.7 min.", "Our DFT code, r²SCAN DFPT permittivity and Born charges with their ground state (11 atoms, 60 k-points, further k-points of its own for the field's response): 9 s on 16 vCPUs (AMD EPYC).", "Our DFT code, RPA@r²SCAN dielectric matrix at one q-point with its ground state (11 atoms, 4 k-points, 635 empty bands, 150 eV screening cutoff): 15 s on 16 vCPUs (AMD EPYC).", "Our DFT code, DD-RSH-CAM single point (11 atoms, 36 k-points): 24 s on 16 vCPUs (AMD EPYC).", "Its runs, timed or not, include those on the perfect crystal, and any on an element, but not those behind its hull of competing phases."]}}